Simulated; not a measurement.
{"formula": "NaBrCl3", "space_group": "P1", "property": "spin–orbit splittings at the band edges", "method": {"name": "r²SCAN with spin–orbit coupling", "program": "dft", "known_error": "In our tests on 11 semiconductors with no atom heavier than tellurium, r²SCAN's split-off energies were typically 5% under the measured ones (in Carrier and Wei, arXiv:cond-mat/0403409), while its gaps are usually too narrow, and its spin splittings have had only one test against measurement (Sakano et al., arXiv:1205.3005)."}, "notes": ["The bands, and so the gap, were made self-consistent with spin–orbit coupling, with no atom moved.", "Coordinates of k are in the reciprocal axes of the conventional cell.", "The remaining notes are on the crystal's structure and ground state.", "The gap of a halide in r²SCAN+rVV10 is typically 25 to 35% too narrow, by our tests."], "caution": "The crystal's structure or ground state is in some doubt; see the notes after the results.", "values": {"r²SCAN_gap_without_the_coupling_eV": 2.29, "r²SCAN_gap_with_the_coupling_eV": 2.26, "valence_top_at": "near k = (−0.49, 0.09, 0.23)", "conduction_bottom_at": "near k = (0.08, 0.42, −0.04)", "valence_spin_splitting_meV": 18, "conduction_spin_splitting_meV": 13, "conduction_spin_splitting_coefficient_α_eV_Å": 0.08}, "structure": {"cell": {"a": 5.095, "b": 7.26, "c": 7.753, "alpha": 100.03, "beta": 89.56, "gamma": 103.38}, "sites": [["Na", "1a", 0, 0, 0], ["Na", "1a", 0.4514, 0.8828, 0.4909], ["Br", "1a", 0.4023, 0.2385, 0.3227], ["Br", "1a", 0.8298, 0.4092, 0.7508], ["Cl", "1a", 0.2537, 0.7367, 0.138], ["Cl", "1a", 0.499, 0.5998, 0.9718], ["Cl", "1a", 0.592, 0.0968, 0.8235], ["Cl", "1a", 0.8002, 0.4218, 0.2744], ["Cl", "1a", 1.0238, 0.7185, 0.692], ["Cl", "1a", 0.9503, 0.9707, 0.355]], "relaxed_in": "r²SCAN+rVV10", "starting_structure": "a calculated one from the Open Quantum Materials Database"}, "ground_state": {"method": "r²SCAN+rVV10", "program": "dft", "energy_above_hull_meV_per_atom": 71, "magnetic_order": "none"}, "notes_on_the_results": {"notes": ["Without the coupling, neither edge is a threefold level that lies clear of the other bands, so no split-off energy is given.", "Spins at the valence edge: the band's two branches lie 18 meV apart, with their spins roughly along [2 1 0]. The edge is a valley away from the k-points at which time reversal makes them meet, so it has no linear coefficient. Of such points the band comes nearest to the edge at the zone-boundary point k = (0.5, 0, 0), 5.3 meV lower, near which its branches part by 2αk, with α of 0.09 eV Å roughly along [2 3 1], under 0.05 roughly along [3 −1 0], and next to nothing at right angles to both.", "Spins at the conduction edge: the band's two branches lie 13 meV apart. The edge lies 0.122 Å⁻¹ from the zone-boundary point k = (0, 0.5, 0), where time reversal makes them meet, and 6.3 meV lower than the band there. Near that point they part by 2αk, with a linear coefficient α of 0.08 eV Å roughly along [3 −1 −2] and next to nothing across it. The spins keep mostly to one axis, roughly along [1 0 1]. Their component along it makes up 99% of their squared length, with each direction of k weighted by its splitting squared. Rashba's pattern makes up 48% of the spins' squared length, with the same weights.", "The remaining notes are on the crystal's structure and ground state.", "The crystal's relaxation moved far from the starting structure."]}, "run_times": {"this_property": ["r²SCAN single point (10 atoms, 40 k-points): 14 s on 4 vCPUs (Intel Xeon).", "r²SCAN single point (10 atoms, 160 k-points): 14 s on 16 vCPUs (Intel Xeon).", "r²SCAN single point with band energies, 3 runs (10 atoms, 40 k-points): from 11 s (bands at 60 k-points) to 17 s (bands at 97 k-points) on 16 vCPUs (Intel Xeon), summing to 45 s.", "r²SCAN+SOC single point with band energies (10 atoms, 40 k-points, with a search for the band edges over many further k-points): 50 s on 16 vCPUs (Intel Xeon).", "Together these used 30 vCPU-minutes."]}}